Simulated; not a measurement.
{"formula": "K2AcIrO6", "space_group": "C2/m", "property": "magnetic ground state among collinear orders", "method": {"name": "r²SCAN", "program": "dft", "known_error": "On oxides and halides that come out as metals without a U in our tests, it told rightly whether a magnet has a net moment or is an antiferromagnet in 25 of 44, and gave moments to 32 of 38 that have no magnetic order."}, "notes": ["The moments are spins alone, and a site's is that within a sphere whose radius is about 0.4 of its atom's shortest bond. That holds only a third to three quarters of a 4d or 5d ion's spin.", "A label such as O1 counts that element's sites, in the structure's order.", "The values with spin–orbit coupling rest on a further run, with no atom moved and the spins started along c. All the others leave it out.", "Without a U, r²SCAN can turn an insulating oxide or halide with moments into a metal.", "The magnetic orders were compared without spin–orbit coupling, which is strong on Ir, and can change which is lowest.", "r²SCAN can give a metal moments that are too large, or that the real one lacks, and can choose the wrong order."], "caution": "Some of these results are doubtful; see the notes after them.", "structure": {"cell": {"a": 10.566, "b": 6.1, "c": 6.135, "beta": 125.25}, "sites": [["K", "4i", 0.2484, 0, 0.7464], ["Ac", "2a", 0, 0, 0], ["Ir", "2d", 0, 0.5, 0.5], ["O", "4i", 0.2825, 0, 0.2466], ["O", "8j", 0.0187, 0.2808, 0.3018]], "relaxed_in": "r²SCAN", "starting_structure": "a calculated one from the Alexandria database"}, "values": {"magnetic_order": "antiferromagnetic", "kind_of_order_is_decided_in_this_method": true, "net_moment_μB_per_formula_unit": 0.0, "site_moments_μB": {"Ir": [0.71, -0.71], "O1": [0.1, -0.1], "O2": [0.09, -0.09]}, "with_spin_orbit": {"sizes_of_spin_moments_μB": {"Ir": 0.64}}, "without_it_on_the_same_k_points": {"sizes_of_spin_moments_μB": {"Ir": 0.72}}, "list_of_orders": [{"order": "the ground state's order (spins opposed in none of the Ir–Ir pairs at 6.10 Å, all at 6.12 Å and all at 6.13 Å)", "energy_meV_per_magnetic_atom": -12.1}, {"order": "spins opposed in 2/3 of the Ir–Ir pairs at 6.10 Å, none at 6.12 Å and all at 6.13 Å", "energy_meV_per_magnetic_atom": -10.7}, {"order": "spins opposed in 2/3 of the Ir–Ir pairs at 6.10 Å, half at 6.12 Å and none at 6.13 Å", "energy_meV_per_magnetic_atom": -8.1}, {"order": "parallel spins", "energy_meV_per_magnetic_atom": 0}]}, "ground_state": {"method": "r²SCAN", "program": "dft", "energy_above_hull_meV_per_atom": 54}, "notes_on_the_results": {"notes": ["By their coarse meshes of k-points, the list's energies can be several meV off.", "Spins are parallel out to 6.10 Å, and opposed in all of the Ir–Ir pairs at 6.12 Å and in all at 6.13 Å. The spins form alternating (001) layers, 5.0 Å apart. With its spins parallel, the net moment is 2.00 μB per formula unit, which counts the spin outside the spheres too.", "This is the lowest state found from seven collinear starts. The list's distances and energies, per Ir, are from rougher runs with fewer k-points, on the structure relaxed from parallel spins. With the full k-points, and relaxed only where that promised a gain, this state lies 14.4 meV per Ir below parallel spins. Relaxing this order promised next to no gain, so its structure is the one to which the parallel start relaxed. The list leaves out further states, from +21 up."]}}